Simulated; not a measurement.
{"material": "amorphous Ti₀.₉Y₀.₁O₁.₉₅ on Si", "family": "amorphous insulators on silicon, germanium and other cubic channels", "design": {"channel": "Si", "host": "Ti", "guest": "Y", "share": 0.1, "nitrogen": 0}, "what": "one periodic stack of amorphous Ti₀.₉Y₀.₁O₁.₉₅ and Si(001), with two interfaces", "formula": "Ti35Y4O92Si88", "method": "A stack is periodic, with two abrupt interfaces on Si(001), and has no native oxide, interlayer, hydrogen or fixed charge. The insulator has just enough extra anions to take the electrons of the faces' cut bonds. The insulator was melted and quenched between the faces by the learned potential PET-MAD, with every mass set to 25 u, under restraints that keep the channel whole, its back bonds free of anions, the anions apart and the film unpolarised. Then r²SCAN relaxed it for up to about eight steps at one k-point, with the channel's inner planes held, and lined up the two sides by the potentials at their atoms. The insulator's edges are medians over 6 cells of the glass alone, which PET-MAD quenched and r²SCAN relaxed. They are from PBE0 with 1/ε∞ of exact exchange, in one snapshot of PET-MAD's zero-point and 300 K vibrations. The channel's edges are HSE06's at r²SCAN's lattice, with the valence edge raised as spin–orbit coupling raises r²SCAN's. The code is our DFT code, but for the channel's lattice and spin–orbit shift and the glass's ε∞, which are VASP's.", "check_against_measurements": {"summary": "This method failed its check, against internal photoemission from one group on 12 channels and photoemission from seven groups on silicon. Between channels, a change in the insulator's conduction edge over the channel's valence edge was 0.68 eV off (root mean square), where 0.5 was allowed and predicting no change gives 0.70. A change of insulator was 0.69 eV off for electrons, against 0.64, and 0.87 for holes, against 0.92. Without silica, both were about twice as far off as predicting no change. Against internal photoemission, the conduction edges of insulators other than silica lay 0.5 eV too low on silicon, on average, and 0.5 eV too high on germanium. Barriers for holes were 0.7 eV too high on average, and Al₂O₃'s and HfO₂'s on silicon 0.9 to 2.3 eV too high. Nine of the alloy channels weren't compared, SiGe among them. The channel's gap, which the barrier for electrons subtracts, is unchecked, as are the density, the permittivity and the bonds.", "properties": {}}, "caveats": ["The potential feels no long-range field, and it sets where the ions near the interface end up, and so the interface's dipole. Melting eight pairs again in r²SCAN moved their mean barriers by up to 0.7 eV, and the standard errors leave that out.", "A stack has a gap if r²SCAN gives it over 0.3 eV at its one k-point. The others are averaged in, and the mean is unsound if they are the majority.", "By our own rule, a cell is partly crystallised if its cations' strongest Bragg peak is over half a perfect crystal's. Glassy ones have 0.15 to 0.4 of it, and some lie between.", "The hybrid's gaps of these glasses can miss those of real films by about 2 eV either way. Silica's is 9.9 eV against a measured 8.9 (Afanas'ev and Stesmans, 2000)."], "against_photoemission": "This very pair wasn't compared. In the check's TiO₂ on Si, the barrier for holes is 1.13 eV above one group's measured value. This design may miss by another amount.", "this_stack": {"electron_barrier_ev": -0.186, "hole_barrier_ev": 3.728, "r2scan_gap_at_one_k_point_ev": 0.054}, "mean_of_all_stacks": {"electron_barrier_ev": 0.169, "hole_barrier_ev": 3.373, "percent_with_a_gap": 70.0}, "partly_crystallised": false, "strongest_bragg_peak_of_the_cations": 0.266, "mean_atom_of_the_channel_faces": {"bonds_to_insulator_anions": 2.062, "bonds_to_insulator_cations": 0.0, "bonds_along_the_face": 0.0, "share_with_under_four_bonds": 0.0}, "largest_force_left_ev_angstrom": 0.104, "quench_ps": 14.1, "structure_from_learned_potential": {"lattice_angstrom": [[10.88, 0.0, 0.0], [0.0, 10.88, 0.0], [0.0, 0.0, 30.454]], "sites_fractional": [["Si", 0.0126, 0.0172, 0.4508], ["Si", 0.2163, 0.2312, 0.4538], ["Si", 0.0208, 0.5332, 0.4498], ["Si", 0.2455, 0.7527, 0.4511], ["Si", 0.5202, 0.0321, 0.4485], ["Si", 0.7229, 0.2451, 0.4438], ["Si", 0.5076, 0.5163, 0.4425], ["Si", 0.7153, 0.7242, 0.4424], ["Si", 0.1205, 0.3787, 0.4064], ["Si", 0.3666, 0.1293, 0.4065], ["Si", 0.1215, 0.8764, 0.4051], ["Si", 0.3634, 0.6287, 0.4025], ["Si", 0.6167, 0.3782, 0.3979], ["Si", 0.8746, 0.1297, 0.405], ["Si", 0.6154, 0.8799, 0.4029], ["Si", 0.8743, 0.6272, 0.4022], ["Si", 0.9995, 0.2524, 0.3592], ["Si", 0.249, 0.9992, 0.3596], ["Si", 0.999, 0.7532, 0.3582], ["Si", 0.2474, 0.4962, 0.3586], ["Si", 0.4917, 0.2472, 0.3574], ["Si", 0.7514, 0.9997, 0.3591], ["Si", 0.4943, 0.7506, 0.358], ["Si", 0.752, 0.5, 0.3568], ["Si", 0.125, 0.125, 0.3126], ["Si", 0.375, 0.375, 0.3126], ["Si", 0.125, 0.625, 0.3126], ["Si", 0.375, 0.875, 0.3126], ["Si", 0.625, 0.125, 0.3126], ["Si", 0.875, 0.375, 0.3126], ["Si", 0.625, 0.625, 0.3126], ["Si", 0.875, 0.875, 0.3126], ["Si", 0.0, 0.0, 0.2679], ["Si", 0.25, 0.25, 0.2679], ["Si", 0.0, 0.5, 0.2679], ["Si", 0.25, 0.75, 0.2679], ["Si", 0.5, 0.0, 0.2679], ["Si", 0.75, 0.25, 0.2679], ["Si", 0.5, 0.5, 0.2679], ["Si", 0.75, 0.75, 0.2679], ["Si", 0.125, 0.375, 0.2233], ["Si", 0.375, 0.125, 0.2233], ["Si", 0.125, 0.875, 0.2233], ["Si", 0.375, 0.625, 0.2233], ["Si", 0.625, 0.375, 0.2233], ["Si", 0.875, 0.125, 0.2233], ["Si", 0.625, 0.875, 0.2233], ["Si", 0.875, 0.625, 0.2233], ["Si", 0.0, 0.25, 0.1786], ["Si", 0.25, 0.0, 0.1786], ["Si", 0.0, 0.75, 0.1786], ["Si", 0.25, 0.5, 0.1786], ["Si", 0.5, 0.25, 0.1786], ["Si", 0.75, 0.0, 0.1786], ["Si", 0.5, 0.75, 0.1786], ["Si", 0.75, 0.5, 0.1786], ["Si", 0.125, 0.125, 0.134], ["Si", 0.375, 0.375, 0.134], ["Si", 0.125, 0.625, 0.134], ["Si", 0.375, 0.875, 0.134], ["Si", 0.625, 0.125, 0.134], ["Si", 0.875, 0.375, 0.134], ["Si", 0.625, 0.625, 0.134], ["Si", 0.875, 0.875, 0.134], ["Si", 0.9984, 0.0013, 0.0911], ["Si", 0.2523, 0.2481, 0.0893], ["Si", 0.0017, 0.4991, 0.0884], ["Si", 0.2518, 0.7502, 0.0888], ["Si", 0.5036, 0.9945, 0.0863], ["Si", 0.7536, 0.2457, 0.0884], ["Si", 0.5039, 0.4961, 0.0902], ["Si", 0.7514, 0.7496, 0.0873], ["Si", 0.1303, 0.3765, 0.0445], ["Si", 0.371, 0.1177, 0.0437], ["Si", 0.1253, 0.8821, 0.0477], ["Si", 0.382, 0.6233, 0.0462], ["Si", 0.6302, 0.3718, 0.0448], ["Si", 0.876, 0.1175, 0.0436], ["Si", 0.6315, 0.8722, 0.0385], ["Si", 0.8831, 0.6261, 0.0428], ["Si", 0.0201, 0.2313, 0.003], ["Si", 0.2205, 0.0199, 0.9971], ["Si", 0.9981, 0.7712, 0.0004], ["Si", 0.2791, 0.4815, 0.0004], ["Si", 0.4803, 0.2644, 0.0039], ["Si", 0.7845, 0.9735, 0.9922], ["Si", 0.5229, 0.7175, 0.998], ["Si", 0.7386, 0.5153, 0.0005], ["O", 0.1577, 0.0535, 0.7401], ["O", 0.9403, 0.5497, 0.8867], ["O", 0.8654, 0.8032, 0.879], ["Ti", 0.9413, 0.0728, 0.607], ["Y", 0.5014, 0.8409, 0.7896], ["Ti", 0.0514, 0.408, 0.7505], ["Ti", 0.7207, 0.755, 0.8489], ["O", 0.1258, 0.6319, 0.4669], ["O", 0.3138, 0.3615, 0.6701], ["O", 0.9268, 0.0013, 0.7433], ["Y", 0.7495, 0.0623, 0.8764], ["Ti", 0.6469, 0.4173, 0.7014], ["O", 0.4545, 0.1254, 0.6404], ["Ti", 0.8135, 0.6757, 0.752], ["O", 0.9902, 0.1472, 0.5573], ["O", 0.2717, 0.2449, 0.7931], ["O", 0.7022, 0.4429, 0.7656], ["Ti", 0.4058, 0.8704, 0.5151], ["Ti", 0.8278, 0.8186, 0.6247], ["O", 0.705, 0.8133, 0.7566], ["O", 0.5566, 0.2851, 0.7267], ["O", 0.8818, 0.6649, 0.6339], ["O", 0.9783, 0.7035, 0.5369], ["O", 0.2588, 0.4881, 0.8476], ["O", 0.6509, 0.6824, 0.896], ["Ti", 0.291, 0.7918, 0.7053], ["O", 0.3659, 0.823, 0.8494], ["O", 0.1463, 0.7253, 0.8681], ["O", 0.2492, 0.5242, 0.9491], ["O", 0.3769, 0.3697, 0.9929], ["O", 0.1074, 0.0252, 0.6395], ["O", 0.3277, 0.278, 0.898], ["Ti", 0.5938, 0.6628, 0.563], ["O", 0.7165, 0.2015, 0.7969], ["Ti", 0.5844, 0.6889, 0.6797], ["Ti", 0.9064, 0.538, 0.6716], ["O", 0.1217, 0.131, 0.9852], ["O", 0.6933, 0.8425, 0.6667], ["O", 0.544, 0.7123, 0.6241], ["O", 0.3281, 0.9004, 0.66], ["O", 0.581, 0.1659, 0.8713], ["O", 0.8989, 0.7702, 0.7191], ["Ti", 0.7833, 0.2795, 0.6254], ["Ti", 0.5791, 0.4979, 0.8023], ["O", 0.0866, 0.7239, 0.9625], ["Ti", 0.2338, 0.9188, 0.6043], ["O", 0.4814, 0.3747, 0.8289], ["O", 0.1916, 0.0024, 0.8231], ["O", 0.4697, 0.5492, 0.567], ["Ti", 0.4969, 0.2707, 0.902], ["O", 0.591, 0.6636, 0.8104], ["Ti", 0.3432, 0.4893, 0.709], ["O", 0.951, 0.356, 0.795], ["O", 0.7106, 0.5592, 0.5397], ["O", 0.1755, 0.2634, 0.5986], ["O", 0.6296, 0.6126, 0.9846], ["O", 0.3652, 0.8573, 0.4548], ["O", 0.3928, 0.9025, 0.5792], ["O", 0.6505, 0.9017, 0.8399], ["O", 0.7823, 0.4694, 0.95], ["Ti", 0.3705, 0.442, 0.5402], ["Y", 0.2619, 0.7618, 0.9297], ["O", 0.7715, 0.1189, 0.6097], ["O", 0.8945, 0.9556, 0.6642], ["Ti", 0.1002, 0.3161, 0.6489], ["O", 0.2968, 0.8205, 0.7668], ["O", 0.4869, 0.0098, 0.5004], ["O", 0.9499, 0.3048, 0.9642], ["Ti", 0.9301, 0.3883, 0.9119], ["O", 0.7253, 0.5982, 0.7017], ["Ti", 0.3296, 0.4032, 0.804], ["O", 0.4434, 0.7473, 0.9559], ["Y", 0.5143, 0.9379, 0.6342], ["Ti", 0.2783, 0.0869, 0.7799], ["Ti", 0.0173, 0.9888, 0.7975], ["O", 0.7693, 0.7785, 0.4877], ["O", 0.9538, 0.2291, 0.6405], ["O", 0.7509, 0.0282, 0.9453], ["O", 0.0408, 0.4704, 0.6452], ["O", 0.7524, 0.319, 0.4893], ["O", 0.9548, 0.945, 0.4928], ["Ti", 0.7984, 0.3361, 0.8181], ["Ti", 0.1539, 0.1781, 0.5471], ["O", 0.2145, 0.4601, 0.7548], ["O", 0.8502, 0.6647, 0.8123], ["O", 0.4512, 0.0541, 0.7741], ["O", 0.2485, 0.7683, 0.5089], ["O", 0.0765, 0.2953, 0.7103], ["O", 0.4422, 0.4538, 0.4852], ["Ti", 0.2359, 0.4131, 0.9009], ["O", 0.211, 0.0288, 0.5571], ["O", 0.8885, 0.8659, 0.9851], ["O", 0.6198, 0.6122, 0.4543], ["O", 0.6689, 0.0462, 0.7222], ["O", 0.6285, 0.1351, 0.455], ["O", 0.0361, 0.8266, 0.8069], ["O", 0.9563, 0.5408, 0.7304], ["O", 0.2833, 0.6304, 0.6894], ["O", 0.4159, 0.314, 0.5776], ["Ti", 0.4458, 0.2835, 0.6341], ["O", 0.7309, 0.7972, 0.5764], ["O", 0.8266, 0.3678, 0.5794], ["O", 0.9524, 0.4779, 0.4937], ["O", 0.4321, 0.5034, 0.7651], ["O", 0.8401, 0.2846, 0.8749], ["O", 0.1718, 0.7724, 0.5912], ["O", 0.086, 0.3532, 0.8964], ["Ti", 0.2213, 0.8256, 0.8242], ["O", 0.2586, 0.9467, 0.9541], ["Ti", 0.6682, 0.5224, 0.9064], ["Ti", 0.0553, 0.9742, 0.6952], ["Ti", 0.7889, 0.9209, 0.7176], ["O", 0.1257, 0.8296, 0.6993], ["O", 0.2466, 0.2779, 0.5045], ["Ti", 0.9745, 0.6962, 0.8582], ["O", 0.5137, 0.5199, 0.6866], ["O", 0.5236, 0.7568, 0.5222], ["O", 0.8085, 0.3946, 0.6763], ["O", 0.5296, 0.2122, 0.9575], ["O", 0.9198, 0.0472, 0.8358], ["O", 0.2212, 0.524, 0.5491], ["O", 0.5332, 0.4388, 0.9142], ["O", 0.7021, 0.464, 0.8487], ["Ti", 0.5937, 0.151, 0.7585], ["Ti", 0.1456, 0.6703, 0.5419], ["O", 0.1123, 0.1236, 0.4701], ["Ti", 0.8785, 0.8299, 0.5285], ["Ti", 0.8131, 0.4372, 0.5248], ["O", 0.4813, 0.7813, 0.7129], ["O", 0.6161, 0.3268, 0.6442], ["O", 0.9258, 0.9121, 0.5839]]}, "structure_after_r2scan": {"lattice_angstrom": [[10.88, 0.0, 0.0], [0.0, 10.88, 0.0], [0.0, 0.0, 30.454]], "sites_fractional": [["Si", 0.0164, 0.0156, 0.449], ["Si", 0.2181, 0.2294, 0.4519], ["Si", 0.0128, 0.5226, 0.4495], ["Si", 0.2783, 0.7833, 0.4444], ["Si", 0.5132, 0.0173, 0.4472], ["Si", 0.7175, 0.2369, 0.4445], ["Si", 0.5132, 0.5183, 0.4429], ["Si", 0.7193, 0.7258, 0.4417], ["Si", 0.1203, 0.3767, 0.4059], ["Si", 0.3697, 0.1311, 0.4058], ["Si", 0.1237, 0.8791, 0.4028], ["Si", 0.3708, 0.6291, 0.4017], ["Si", 0.6192, 0.3774, 0.3988], ["Si", 0.8743, 0.1288, 0.4057], ["Si", 0.6209, 0.8792, 0.4012], ["Si", 0.8753, 0.6263, 0.4019], ["Si", 0.999, 0.2508, 0.359], ["Si", 0.2513, 0.003, 0.3584], ["Si", 0.0007, 0.7516, 0.3578], ["Si", 0.2476, 0.4979, 0.3588], ["Si", 0.4939, 0.2488, 0.3574], ["Si", 0.7532, 0.0012, 0.3585], ["Si", 0.4987, 0.7513, 0.3568], ["Si", 0.752, 0.4999, 0.3568], ["Si", 0.125, 0.125, 0.3126], ["Si", 0.375, 0.375, 0.3126], ["Si", 0.125, 0.625, 0.3126], ["Si", 0.375, 0.875, 0.3126], ["Si", 0.625, 0.125, 0.3126], ["Si", 0.875, 0.375, 0.3126], ["Si", 0.625, 0.625, 0.3126], ["Si", 0.875, 0.875, 0.3126], ["Si", 0.0, 0.0, 0.2679], ["Si", 0.25, 0.25, 0.2679], ["Si", 0.0, 0.5, 0.2679], ["Si", 0.25, 0.75, 0.2679], ["Si", 0.5, 0.0, 0.2679], ["Si", 0.75, 0.25, 0.2679], ["Si", 0.5, 0.5, 0.2679], ["Si", 0.75, 0.75, 0.2679], ["Si", 0.125, 0.375, 0.2233], ["Si", 0.375, 0.125, 0.2233], ["Si", 0.125, 0.875, 0.2233], ["Si", 0.375, 0.625, 0.2233], ["Si", 0.625, 0.375, 0.2233], ["Si", 0.875, 0.125, 0.2233], ["Si", 0.625, 0.875, 0.2233], ["Si", 0.875, 0.625, 0.2233], ["Si", 0.0, 0.25, 0.1786], ["Si", 0.25, 0.0, 0.1786], ["Si", 0.0, 0.75, 0.1786], ["Si", 0.25, 0.5, 0.1786], ["Si", 0.5, 0.25, 0.1786], ["Si", 0.75, 0.0, 0.1786], ["Si", 0.5, 0.75, 0.1786], ["Si", 0.75, 0.5, 0.1786], ["Si", 0.125, 0.125, 0.134], ["Si", 0.375, 0.375, 0.134], ["Si", 0.125, 0.625, 0.134], ["Si", 0.375, 0.875, 0.134], ["Si", 0.625, 0.125, 0.134], ["Si", 0.875, 0.375, 0.134], ["Si", 0.625, 0.625, 0.134], ["Si", 0.875, 0.875, 0.134], ["Si", 0.9984, 0.0007, 0.0912], ["Si", 0.2541, 0.2471, 0.0892], ["Si", 0.0009, 0.4994, 0.0888], ["Si", 0.2515, 0.7503, 0.0889], ["Si", 0.5029, 0.9943, 0.086], ["Si", 0.7526, 0.246, 0.0886], ["Si", 0.504, 0.4956, 0.0902], ["Si", 0.7498, 0.7501, 0.0875], ["Si", 0.1301, 0.3765, 0.0454], ["Si", 0.3718, 0.1172, 0.0422], ["Si", 0.124, 0.8805, 0.0473], ["Si", 0.3812, 0.6222, 0.0462], ["Si", 0.6282, 0.3701, 0.044], ["Si", 0.8743, 0.1176, 0.0439], ["Si", 0.6296, 0.8708, 0.0377], ["Si", 0.8812, 0.6267, 0.0431], ["Si", 0.0205, 0.2309, 0.0052], ["Si", 0.217, 0.0202, 0.9977], ["Si", 0.993, 0.7716, 0.0008], ["Si", 0.2787, 0.4791, 0.0018], ["Si", 0.4796, 0.2649, 0.0019], ["Si", 0.7826, 0.9744, 0.9936], ["Si", 0.52, 0.7156, 0.9976], ["Si", 0.7376, 0.5149, 0.0017], ["O", 0.2087, 0.0641, 0.7244], ["O", 0.9512, 0.5484, 0.8836], ["O", 0.8717, 0.799, 0.881], ["Ti", 0.9497, 0.0777, 0.6037], ["Y", 0.5115, 0.8482, 0.786], ["Ti", 0.0616, 0.4164, 0.7502], ["Ti", 0.7244, 0.756, 0.8511], ["O", 0.117, 0.6153, 0.4693], ["O", 0.3434, 0.3659, 0.6735], ["O", 0.9568, 0.0092, 0.7419], ["Y", 0.7526, 0.067, 0.8786], ["Ti", 0.6617, 0.4219, 0.7012], ["O", 0.4679, 0.127, 0.6426], ["Ti", 0.8103, 0.6607, 0.7527], ["O", 0.0069, 0.1537, 0.5558], ["O", 0.276, 0.2514, 0.7902], ["O", 0.7118, 0.4769, 0.7654], ["Ti", 0.4158, 0.8755, 0.5191], ["Ti", 0.8373, 0.8234, 0.6235], ["O", 0.6836, 0.7738, 0.745], ["O", 0.5944, 0.2816, 0.7294], ["O", 0.9141, 0.6837, 0.6378], ["O", 0.9818, 0.6991, 0.5351], ["O", 0.262, 0.4874, 0.8498], ["O", 0.6481, 0.6938, 0.8984], ["Ti", 0.2921, 0.7912, 0.7038], ["O", 0.3762, 0.8487, 0.845], ["O", 0.1583, 0.7317, 0.8678], ["O", 0.2479, 0.5274, 0.9507], ["O", 0.3731, 0.3668, 0.9896], ["O", 0.1088, 0.0199, 0.633], ["O", 0.3314, 0.273, 0.8949], ["Ti", 0.6013, 0.6645, 0.5645], ["O", 0.7348, 0.2249, 0.8016], ["Ti", 0.5999, 0.6989, 0.6841], ["Ti", 0.9176, 0.5412, 0.6695], ["O", 0.1196, 0.132, 0.9849], ["O", 0.7071, 0.8553, 0.666], ["O", 0.5629, 0.7134, 0.6275], ["O", 0.3149, 0.8955, 0.6555], ["O", 0.584, 0.1661, 0.8678], ["O", 0.903, 0.7795, 0.7304], ["Ti", 0.7885, 0.2813, 0.6265], ["Ti", 0.586, 0.5053, 0.8056], ["O", 0.0739, 0.7205, 0.9609], ["Ti", 0.2347, 0.9176, 0.5991], ["O", 0.4882, 0.3743, 0.8296], ["O", 0.1926, 0.0049, 0.8127], ["O", 0.4716, 0.5556, 0.5717], ["Ti", 0.4992, 0.2732, 0.8987], ["O", 0.5843, 0.6691, 0.815], ["Ti", 0.3561, 0.4954, 0.711], ["O", 0.9635, 0.3753, 0.7966], ["O", 0.7063, 0.5533, 0.5397], ["O", 0.1947, 0.2581, 0.6024], ["O", 0.6261, 0.6073, 0.9814], ["O", 0.3851, 0.8895, 0.4528], ["O", 0.4059, 0.9025, 0.5801], ["O", 0.667, 0.904, 0.8356], ["O", 0.7828, 0.473, 0.9501], ["Ti", 0.3803, 0.4501, 0.5418], ["Y", 0.254, 0.7592, 0.9337], ["O", 0.7805, 0.1227, 0.6091], ["O", 0.9061, 0.9566, 0.6656], ["Ti", 0.1043, 0.3127, 0.6497], ["O", 0.305, 0.8027, 0.7661], ["O", 0.5061, 0.0039, 0.5021], ["O", 0.9473, 0.3081, 0.9672], ["Ti", 0.9368, 0.3954, 0.9161], ["O", 0.7466, 0.597, 0.6929], ["Ti", 0.3352, 0.406, 0.8058], ["O", 0.4416, 0.7451, 0.9549], ["Y", 0.5081, 0.9331, 0.6401], ["Ti", 0.2919, 0.096, 0.7741], ["Ti", 0.0169, 0.983, 0.7996], ["O", 0.771, 0.7832, 0.487], ["O", 0.9616, 0.226, 0.6412], ["O", 0.7481, 0.0303, 0.9463], ["O", 0.0482, 0.4654, 0.6426], ["O", 0.7392, 0.3048, 0.4923], ["O", 0.9665, 0.9406, 0.4918], ["Ti", 0.8151, 0.355, 0.8246], ["Ti", 0.1731, 0.1832, 0.5486], ["O", 0.222, 0.4701, 0.7556], ["O", 0.8454, 0.6689, 0.8128], ["O", 0.4614, 0.0614, 0.7745], ["O", 0.2679, 0.7667, 0.4997], ["O", 0.0894, 0.2988, 0.7112], ["O", 0.4502, 0.4606, 0.4871], ["Ti", 0.245, 0.412, 0.9036], ["O", 0.2328, 0.0319, 0.5515], ["O", 0.8863, 0.8679, 0.9847], ["O", 0.6243, 0.6146, 0.4545], ["O", 0.6939, 0.0312, 0.7392], ["O", 0.623, 0.1255, 0.4506], ["O", 0.0374, 0.8217, 0.8085], ["O", 0.9675, 0.547, 0.7277], ["O", 0.2906, 0.6319, 0.6878], ["O", 0.4242, 0.3143, 0.5762], ["Ti", 0.4551, 0.2843, 0.633], ["O", 0.7442, 0.7841, 0.5759], ["O", 0.8334, 0.3698, 0.5809], ["O", 0.939, 0.4628, 0.4918], ["O", 0.4393, 0.5044, 0.7679], ["O", 0.8527, 0.289, 0.8782], ["O", 0.1783, 0.7802, 0.5791], ["O", 0.0941, 0.3551, 0.9024], ["Ti", 0.2327, 0.8285, 0.8225], ["O", 0.2532, 0.9456, 0.9545], ["Ti", 0.6543, 0.535, 0.9133], ["Ti", 0.0771, 0.985, 0.6934], ["Ti", 0.8098, 0.9149, 0.7163], ["O", 0.1257, 0.8339, 0.7018], ["O", 0.2485, 0.2763, 0.5029], ["Ti", 0.9832, 0.6991, 0.8584], ["O", 0.5279, 0.5354, 0.6932], ["O", 0.5293, 0.756, 0.5229], ["O", 0.8211, 0.3895, 0.6778], ["O", 0.5328, 0.2197, 0.9545], ["O", 0.9195, 0.0437, 0.8376], ["O", 0.2268, 0.5256, 0.5467], ["O", 0.5203, 0.4467, 0.9126], ["O", 0.7045, 0.4721, 0.8534], ["Ti", 0.6152, 0.1545, 0.7661], ["Ti", 0.1502, 0.664, 0.529], ["O", 0.1174, 0.1202, 0.4663], ["Ti", 0.8852, 0.8273, 0.5268], ["Ti", 0.8052, 0.427, 0.5246], ["O", 0.4796, 0.8094, 0.7065], ["O", 0.6215, 0.337, 0.644], ["O", 0.9261, 0.9183, 0.5816]]}, "definitions": "The barrier for holes is the channel's valence edge less the insulator's, and that for electrons is the insulator's conduction edge less the channel's. By our own rule, the glass's valence edge passes over one filled level for every 20 anions, which in oxides usually puts it 0.2 to 0.7 eV under the highest, and with nitrogen can put it further. Its conduction edge passes over up to as many empty levels that are spread over fewer than ten atoms.", "run_times": ["r²SCAN and HSE06 on the channel's crystal in our DFT code (8 atoms): 26 s on 16 vCPUs (Intel Xeon).", "melt, quench and vibrations of the glass with PET-MAD, 6 runs (106 atoms): 1,101 to 1,842 s each on 4 vCPUs (AMD EPYC, Intel Xeon).", "r²SCAN relaxation of the glass in our DFT code, 6 runs (106 atoms): 194 to 820 s each on 16 vCPUs (Intel Xeon).", "levels of the glass in our DFT code, once with HSE06 and twice with dielectric-dependent PBE0, 6 runs (106 atoms): 251 to 844 s each on 16 vCPUs (AMD EPYC, Intel Xeon).", "melt and quench of the insulator on the channel with PET-MAD, 10 runs (219 atoms): 525 to 1,972 s each on 16 vCPUs (AMD EPYC, Intel Xeon).", "r²SCAN relaxation of the stack in our DFT code, 10 runs (219 atoms): 148 to 426 s each on 16 vCPUs (AMD EPYC, Intel Xeon)."]}